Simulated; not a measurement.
{"material": "amorphous TeO₂", "defect": "interstitial Cl", "method": "These results are calculated by density functional theory, in the hybrid HSE06 unless a key names another functional. The film is modelled by 6 periodic cells, with no surface, which were chosen from 8 for a low energy and a wide gap. First the learned potential PET-MAD-S 1.6 quenched them from the melt at about 50 K/ps, with springs to keep hot anions from pairing. r²SCAN then aged each by keeping whichever of over 100 local disturbances lowered it, and r²SCAN+rVV10 relaxed it to zero stress. Plain r²SCAN then relaxed its atoms once more. Each site is a random hollow of a cell. The film only relaxes about the defect, and isn't melted or annealed with it, so an impurity that was there during growth may be bonded otherwise. The search can move the defect by a bond or more, and to another place at each charge. Our plane-wave PAW DFT code relaxed each charge at fixed volume and spin, first in r²SCAN (500 eV) from distorted starts and from the neighbouring charges' structures, and then in HSE06 (450 eV) from the best of those, at Γ. Spin–orbit coupling and zero-point motion are left out. Charged cells have Kumagai and Oba's correction, and vertical levels that of Gake et al., both in our own code, with the film's dielectric constants from perturbation theory in r²SCAN, at Γ in one to three of its cells.", "known_error": "In our tests, mostly on vacancies, H and main-group guests in oxides and nitrides, a site's thermodynamic level in HSE06 moved by 0.05 eV in VASP at the same structures (root mean square), by 0.2 in a cell four times as large, and by 0.2 with 60% more starts, which moved a mean of six sites by 0.1. Most hardly moved, and a few by 1 eV or more. Those starts moved HSE06's vertical levels by 0.4 eV, and formation energies in both HSE06 and r²SCAN by 0.2, apart from two sites in Si₃N₄. Where we compared them, HSE06's gaps of such cells lay from about 1.5 eV under measured ones (SiO₂ and AlN) to about 1 over (Nb₂O₅), so whether a level near an edge is in a real film's gap isn't settled.", "check_against_measurements": "In HSE06, eleven vertical levels in amorphous oxides were 0.9 eV from measured absorption, photoemission and detrapping energies (root mean square), which misses our bar of 0.6, though an absorption also has the attraction that these leave out. The error in a change was 1.2 eV, against 2.1 for predicting none. HSE06's thermodynamic levels in two silicate glasses failed against redox potentials in melts: under 80% of pairs were in order, and changes were worse than predicting none. A melt compensates each charge and these cells don't, and the errors follow the defect's charge, by about 1 eV for each unit.", "definitions": "A level is the Fermi level at which two relaxed charges are equal in energy, whatever barrier lies between them. A vertical level keeps the atoms of its first charge, and has no attraction between electron and hole. Each method's edges are its own highest filled and lowest empty levels of the same cell with nothing added. They can be tail states, and they and the film's own traps can lie on the miscoordinated atoms that a fast quench leaves. U is the level at which a charge gains an electron less that at which it loses one. It is given only at sites where every carrier is on or beside the defect, so its mean needn't be the difference of the mean levels. A carrier counts as spread if under about half of it lies in a sphere of 15 atoms' volume. So small a cell can't hold a shallow, hydrogen-like state. A state with no unpaired electron is spin-restricted. Each method has its own state of each charge, which is the lowest that it found, except that one with a spread carrier has to be 0.7 eV lower to count, and one with a carrier trapped elsewhere 0.5 eV. Charges that weren't tried can be lower, as the film itself can trap further carriers. A bond is any contact within 0.45 Å of the covalent radii's sum that no third atom bridges at over 80°. Formation energies have the Fermi level at the method's own valence edge, and exchange atoms with Cl₂ molecules. They leave out what the glass itself gained, where undoing the defect shows a gain.", "charges_tried": ["+1", "0", "−1"], "sites": 6, "levels": [{"charges": "+1/0", "above_valence_edge_in_hse06_ev": {"mean": 2.0, "standard_deviation": 0.4, "sites": 6}, "below_conduction_edge_in_hse06_ev": {"mean": 1.92, "standard_deviation": 0.37, "sites": 6}, "above_valence_edge_by_site_in_hse06_ev": [2.55, 1.59, 2.0, 1.88, 1.6, 2.39], "above_valence_edge_where_all_carriers_are_on_or_beside_the_defect_in_hse06_ev": {"mean": 1.69, "standard_deviation": 0.16, "sites": 3}, "above_valence_edge_in_r2scan_ev": {"mean": 1.43, "standard_deviation": 0.34, "sites": 6}, "notes_on_hse06": ["At 3 of the 6 sites a carrier lies mainly on the film's atoms beyond the defect's first neighbours at charge +1, in a trap that the film has anyway or that the defect made."]}, {"charges": "0/−1", "above_valence_edge_in_hse06_ev": {"mean": 0.58, "standard_deviation": 0.2, "sites": 6}, "below_conduction_edge_in_hse06_ev": {"mean": 3.34, "standard_deviation": 0.21, "sites": 6}, "above_valence_edge_by_site_in_hse06_ev": [0.53, 0.75, 0.76, 0.44, 0.73, 0.27], "above_valence_edge_in_r2scan_ev": {"mean": 0.23, "standard_deviation": 0.17, "sites": 6}}, {"charges": "+1/−1", "above_valence_edge_in_hse06_ev": {"mean": 1.29, "standard_deviation": 0.16, "sites": 6}, "below_conduction_edge_in_hse06_ev": {"mean": 2.63, "standard_deviation": 0.11, "sites": 6}, "above_valence_edge_by_site_in_hse06_ev": [1.54, 1.17, 1.38, 1.16, 1.16, 1.33], "above_valence_edge_where_all_carriers_are_on_or_beside_the_defect_in_hse06_ev": {"mean": 1.16, "standard_deviation": 0.01, "sites": 3}, "above_valence_edge_in_r2scan_ev": {"mean": 0.83, "standard_deviation": 0.13, "sites": 6}, "notes_on_hse06": ["At 3 of the 6 sites a carrier lies mainly on the film's atoms beyond the defect's first neighbours at charge +1, in a trap that the film has anyway or that the defect made."]}], "vertical_levels": [{"from_charge": "+1", "to_charge": "0", "above_valence_edge_in_hse06_ev": {"mean": 3.19, "standard_deviation": 0.06, "sites": 2}, "below_conduction_edge_in_hse06_ev": {"mean": 0.7, "standard_deviation": 0.08, "sites": 2}, "above_valence_edge_by_site_in_hse06_ev": [null, null, null, 3.15, 3.24, null], "notes_on_hse06": ["At 4 of the 6 sites there is no value, as a carrier lay away from the defect, the orbital nearest the gap wasn't the defect's, the changed state wasn't found on it, or a calculation failed. The mean leaves such sites out."]}, {"from_charge": "0", "to_charge": "+1", "above_valence_edge_in_hse06_ev": {"mean": 0.21, "standard_deviation": 0.03, "sites": 4}, "below_conduction_edge_in_hse06_ev": {"mean": 3.69, "standard_deviation": 0.02, "sites": 4}, "above_valence_edge_by_site_in_hse06_ev": [null, null, 0.24, 0.18, 0.2, 0.23], "notes_on_hse06": ["At 2 of the 6 sites there is no value, as a carrier lay away from the defect, the orbital nearest the gap wasn't the defect's, the changed state wasn't found on it, or a calculation failed. The mean leaves such sites out."]}, {"from_charge": "0", "to_charge": "−1", "above_valence_edge_in_hse06_ev": {"mean": 2.07, "standard_deviation": 0.15, "sites": 6}, "below_conduction_edge_in_hse06_ev": {"mean": 1.85, "standard_deviation": 0.18, "sites": 6}, "above_valence_edge_by_site_in_hse06_ev": [1.82, 2.06, 2.1, 2.27, 2.07, 2.11]}], "u_by_charge_in_hse06_ev": {"0": {"mean": -1.05, "standard_deviation": 0.34, "sites": 3}}, "states_in_hse06": [{"charge": "+1", "sites_by_where_its_carriers_lie": {"some trapped elsewhere in the film": 3, "on or beside the defect": 3}, "sites_where_it_is_the_lowest_of_the_charges_tried_somewhere_in_the_gap": 6, "sites_by_unpaired_electrons": {"0": 6}, "sites_with_a_hexavalent_Te": 4, "the_guests_spin_and_bonds_are_of": "the 3 of these sites with no carrier elsewhere", "bonds_of_the_added_Cl": {"Te": {"mean_number": 1.0, "mean_length_angstrom": 2.44}}, "formation_energy_in_hse06_ev": {"mean": -0.98, "standard_deviation": 0.34, "sites": 6}, "formation_energy_in_r2scan_ev": {"mean": -0.81, "standard_deviation": 0.34, "sites": 6}}, {"charge": "0", "sites_by_where_its_carriers_lie": {"on or beside the defect": 6}, "sites_where_it_is_the_lowest_of_the_charges_tried_somewhere_in_the_gap": 0, "sites_by_unpaired_electrons": {"1": 6}, "sites_by_element_with_most_spin": {"Cl": 4, "Te": 2}, "spin_on_the_added_Cl_where_the_state_has_unpaired_electrons": {"mean": 0.24, "standard_deviation": 0.06, "sites": 6}, "bonds_of_the_added_Cl": {"Te": {"mean_number": 1.3, "mean_length_angstrom": 2.65}}, "formation_energy_in_hse06_ev": {"mean": 1.02, "standard_deviation": 0.26, "sites": 6}, "formation_energy_in_r2scan_ev": {"mean": 0.62, "standard_deviation": 0.31, "sites": 6}}, {"charge": "−1", "sites_where_it_is_the_lowest_of_the_charges_tried_somewhere_in_the_gap": 6, "sites_by_unpaired_electrons": {"0": 6}, "bonds_of_the_added_Cl": {"Te": {"mean_number": 0.5, "mean_length_angstrom": 2.63}}, "formation_energy_in_hse06_ev": {"mean": 1.6, "standard_deviation": 0.35, "sites": 6}, "formation_energy_in_r2scan_ev": {"mean": 0.85, "standard_deviation": 0.37, "sites": 6}}], "film": {"cells": 6, "atoms_in_a_cell": {"O": 68, "Te": 34}, "atoms_of_all_its_cells_by_number_of_bonds_in_r2scan": {"O": {"1": 22, "2": 363, "3": 23}, "Te": {"3": 36, "4": 129, "5": 39}}, "density_in_r2scan_rvv10_g_per_cm3": 5.56, "static_dielectric_constant_in_r2scan": 26.13, "electronic_dielectric_constant_in_r2scan": 4.64, "gap_in_hse06_ev": 3.92, "gap_in_r2scan_ev": 3.1, "cells_found_to_trap_one_hole_stably_with_nothing_added_in_hse06": "6 of 6", "level_of_that_hole_above_valence_edge_in_hse06_ev": {"mean": 0.71, "standard_deviation": 0.07, "sites": 6}, "cells_found_to_trap_one_electron_stably_with_nothing_added_in_hse06": "6 of 6", "level_of_that_electron_above_valence_edge_in_hse06_ev": {"mean": 3.03, "standard_deviation": 0.13, "sites": 6}}, "run_times": ["a batch of r²SCAN relaxations in our DFT code, 124 runs (102 to 103 atoms): 14 to 999 s each on 16 vCPUs (AMD EPYC, Intel Xeon).", "a batch of HSE06 relaxations in our DFT code, 33 runs (2 to 103 atoms): 10 to 455 s each on 16 vCPUs (AMD EPYC).", "a batch of HSE06 single points in our DFT code, 6 runs (103 atoms): 44 to 201 s each on 16 vCPUs (AMD EPYC)."]}